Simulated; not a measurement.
{"series": "Core levels after a step on several surfaces: H₂O₂ replaces a surface OH with OOH, releasing H₂O", "what_changes": "the surface", "about": "These values are gathered from the members' own records, and the series may have further members that aren't given here. A pair of members is compared in the methods that have both. The methods disagree on it if two put it in opposite orders, each by more than any stated margin, and it's otherwise too close to tell if one is within that margin. Signs are counted likewise. A percentage is null where the mean size is within the margin. Agreement between methods doesn't show that they're right.", "quantities": [{"quantity": "O 1s binding energy from the clean face's vacuum level, in eV", "methods_and_checks": ["Plane-wave PAW DFT in VASP 6.6.1, as the difference of total energies with and without a core hole, corrected on a surface for the hole's periodic images. Each functional takes the same structure, which r²SCAN+rVV10 in our DFT code relaxed, mostly from a learned potential's proposal. Each element's binding energies are tied to one measured line, so the functionals' agreement on their size shows little, and it's their changes between members that test them. The runs have a frozen core, and on our test molecules r²SCAN's 2p shifts of Al, Si, P and S were on average 6 to 7% larger than all-electron PySCF's, by up to 0.6 eV, and some metals' were off by as large a share or more. A small shift whose initial- and final-state parts nearly cancel can be off by a larger one. A member with unlike atoms of an element gives the sort that its note names. Unless the quantity names an element, that atom can be of another element from one member to the next, as the one that binds comes first. Outside metals each face has its own zero, its vacuum level, so a change of binding energy between faces includes that of their potentials, and spectra wouldn't show it as it stands. Members can differ in their site and coverage, and their own records have the known errors."], "members": [{"member": "hydroxylated anatase TiO₂(001), with 4.7 terminal OH per nm²", "note": "1s of O in HO2, bonded to O, and to Ti of the surface; its own record has a doubt. Its energy was slow to settle, probably as electrons drifted into a level that the hole pulls down, so every functional's value may include some or all of that transfer.", "r²SCAN": 537.97, "HSE06": 538.08, "PBEsol": 538.03}, {"member": "hydroxylated bixbyite In₂O₃(111), with 3.4 bridging OH per nm²", "note": "1s of O in HO2, bonded to O, and to 2 In of the surface; its own record has a doubt. Its energy was slow to settle, probably as electrons drifted into a level that the hole pulls down, so every functional's value may include some or all of that transfer.", "r²SCAN": 536.31, "HSE06": 536.49, "PBEsol": 536.34}, {"member": "hydroxylated hexagonal La₂O₃(0001), with 10.0 OH per nm²", "note": "1s of O in HO2, bonded to O, and to 3 La of the surface; its own record has a doubt; its sort is unchecked against measurements. Its energy was slow to settle, as La₂O₃'s is without a hole too.", "r²SCAN": 535.2, "HSE06": 535.23, "PBEsol": 535.36}, {"member": "hydroxylated rutile SnO₂(110), with 4.7 terminal OH and 4.7 bridging OH per nm²", "note": "1s of O in HO2, bonded to O, and to Sn of the surface; its sort is unchecked against measurements", "r²SCAN": 537.32, "HSE06": 537.37, "PBEsol": 537.32}, {"member": "hydroxylated wurtzite ZnO(0001), with 5.6 bridging OH per nm²", "note": "1s of O in HO2, bonded to O, and to 2 Zn of the surface; its own record has a doubt. Its energy was slow to settle, probably as electrons drifted into a level that the hole pulls down, so every functional's value may include some or all of that transfer.", "r²SCAN": 534.71, "HSE06": 534.76, "PBEsol": 534.83}, {"member": "hydroxylated β-Ga₂O₃(010), with 5.8 terminal OH and 5.8 bridging OH per nm²", "note": "1s of O in HO2, bonded to O, and to Ga of the surface; its own record has a doubt; its sort is unchecked against measurements. Its energy was slow to settle, probably as electrons drifted into a level that the hole pulls down, so every functional's value may include some or all of that transfer.", "r²SCAN": 537.36, "HSE06": 537.45, "PBEsol": 537.39}], "agreement": {"margin": 0.1, "all methods": {"on_each_member's_sign": {"agree": 6, "disagree": 0}, "on_each_pair's_order": {"agree": 14, "disagree": 0, "too_close_to_tell": 1}}, "HSE06 against r²SCAN": {"on_each_member's_sign": {"agree": 6, "disagree": 0}, "on_each_pair's_order": {"agree": 14, "disagree": 0, "too_close_to_tell": 1}, "mean_difference": 0.085, "mean_absolute_difference_as_percent_of_the_mean_size": 0.0, "mean_absolute_difference_in_changes_between_members_as_percent_of_their_mean_size": 4.1}, "PBEsol against r²SCAN": {"on_each_member's_sign": {"agree": 6, "disagree": 0}, "on_each_pair's_order": {"agree": 14, "disagree": 0, "too_close_to_tell": 1}, "mean_difference": 0.0667, "mean_absolute_difference_as_percent_of_the_mean_size": 0.0, "mean_absolute_difference_in_changes_between_members_as_percent_of_their_mean_size": 4.6}}}, {"quantity": "shift from the substrate's own line, of a surface atom that the species has changed, in eV", "methods_and_checks": ["Plane-wave PAW DFT in VASP 6.6.1, as the difference of total energies with and without a core hole, corrected on a surface for the hole's periodic images. Each functional takes the same structure, which r²SCAN+rVV10 in our DFT code relaxed, mostly from a learned potential's proposal. Each element's binding energies are tied to one measured line, so the functionals' agreement on their size shows little, and it's their changes between members that test them. The runs have a frozen core, and on our test molecules r²SCAN's 2p shifts of Al, Si, P and S were on average 6 to 7% larger than all-electron PySCF's, by up to 0.6 eV, and some metals' were off by as large a share or more. A small shift whose initial- and final-state parts nearly cancel can be off by a larger one. A member with unlike atoms of an element gives the sort that its note names. Unless the quantity names an element, that atom can be of another element from one member to the next, as the one that binds comes first. Outside metals each face has its own zero, its vacuum level, so a change of binding energy between faces includes that of their potentials, and spectra wouldn't show it as it stands. Members can differ in their site and coverage, and their own records have the known errors."], "members": [{"member": "hydroxylated anatase TiO₂(001), with 4.7 terminal OH per nm²", "note": "2p3/2 of surface Ti bonded to 4 O, and to 2 O of the species", "r²SCAN": -0.34, "HSE06": -0.48, "PBEsol": -0.3}, {"member": "hydroxylated bixbyite In₂O₃(111), with 3.4 bridging OH per nm²", "note": "3d5/2 of surface In bonded to 5 O, and to O of the species", "r²SCAN": 0.44, "HSE06": 0.47, "PBEsol": 0.4}, {"member": "hydroxylated hexagonal La₂O₃(0001), with 10.0 OH per nm²", "note": "1s of surface O bonded to H and 2 La; its own record has a doubt; its sort is unchecked against measurements. Its energy was slow to settle, as La₂O₃'s is without a hole too.", "r²SCAN": 2.34, "HSE06": 2.37, "PBEsol": 2.12}, {"member": "hydroxylated rutile SnO₂(110), with 4.7 terminal OH and 4.7 bridging OH per nm²", "note": "3d5/2 of surface Sn bonded to 5 O, and to O of the species; its sort is unchecked against measurements", "r²SCAN": 0.0, "HSE06": 0.01, "PBEsol": -0.02}, {"member": "hydroxylated wurtzite ZnO(0001), with 5.6 bridging OH per nm²", "note": "2p3/2 of surface Zn bonded to 3 O, and to O of the species; its own record has a doubt. Its polar slab has a field that, by a PBEsol test of one ending, lowers the top's lines against the substrate's own by roughly 0.2 eV, which can be most of a shift.", "r²SCAN": 0.09, "HSE06": 0.16, "PBEsol": 0.04}, {"member": "hydroxylated β-Ga₂O₃(010), with 5.8 terminal OH and 5.8 bridging OH per nm²", "note": "2p3/2 of surface Ga bonded to 4 O, and to O of the species; its sort is unchecked against measurements", "r²SCAN": 0.04, "HSE06": 0.06, "PBEsol": 0.04}], "agreement": {"margin": 0.1, "all methods": {"on_each_member's_sign": {"agree": 3, "disagree": 0, "too_close_to_tell": 3}, "on_each_pair's_order": {"agree": 12, "disagree": 0, "too_close_to_tell": 3}}, "HSE06 against r²SCAN": {"on_each_member's_sign": {"agree": 3, "disagree": 0, "too_close_to_tell": 3}, "on_each_pair's_order": {"agree": 12, "disagree": 0, "too_close_to_tell": 3}, "mean_difference": 0.00333, "mean_absolute_difference_as_percent_of_the_mean_size": 9.2, "mean_absolute_difference_in_changes_between_members_as_percent_of_their_mean_size": 7.6}, "PBEsol against r²SCAN": {"on_each_member's_sign": {"agree": 3, "disagree": 0, "too_close_to_tell": 3}, "on_each_pair's_order": {"agree": 12, "disagree": 0, "too_close_to_tell": 3}, "mean_difference": -0.0483, "mean_absolute_difference_as_percent_of_the_mean_size": 11.4, "mean_absolute_difference_in_changes_between_members_as_percent_of_their_mean_size": 10.0}}}]}